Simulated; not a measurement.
{"formula": "Ti5Se4", "space_group": "I4/m", "property": "magnetic ground state among collinear orders", "method": {"name": "r²SCAN", "program": "dft", "known_error": "On metals with no moment on V to Ni or in an f shell in our tests, it told rightly whether a magnet has a net moment or is an antiferromagnet in 4 of 7, gave moments to 7 of 18 that have no magnetic order, and made weak magnets' moments several times too large."}, "notes": ["The moments are spins alone, and a site's is that within a sphere whose radius is about 0.4 of its atom's shortest bond.", "A label such as Ti2 counts that element's sites, in the structure's order."], "caution": "Some of these results are doubtful; see the notes after them.", "structure": {"cell": {"a": 9.728, "c": 3.509}, "sites": [["Ti", "2a", 0, 0, 0], ["Ti", "8h", 0.3064, 0.3759, 0], ["Se", "8h", 0.0605, 0.2703, 0]], "relaxed_in": "r²SCAN", "starting_structure": "a calculated one from the Materials Project"}, "values": {"magnetic_order": "antiferromagnetic", "kind_of_order_is_decided_in_this_method": false, "net_moment_μB_per_formula_unit": 0.0, "site_moments_μB": {"Ti2": [0.63, -0.63, 0.33, -0.33]}, "list_of_orders": [{"order": "the ground state's order (spins opposed in half of the Ti2–Ti2 pairs at 3.14 Å, none at 3.17 Å, all at 4.72 Å and half at 4.87 Å)", "energy_meV_per_magnetic_atom": -2.9}, {"order": "no moments", "energy_meV_per_magnetic_atom": 0}]}, "ground_state": {"method": "r²SCAN", "program": "dft", "energy_above_hull_meV_per_atom": 0}, "notes_on_the_results": {"notes": ["By their coarse meshes of k-points, the list's energies can be several meV off.", "The magnetic order is undecided, since the lowest states are too close to rank with confidence. One of them has a net moment of 0.4 μB per formula unit, and the values are for another. Spins are parallel out to 3.16 Å, and opposed in half of the Ti2–Ti2 pairs at 3.21 Å and in all at 3.51 Å. Only some starts reach its moments, and DFT often gives such a metal moments that the real one lacks, so this one's may not be real.", "This is the lowest state found from 11 collinear starts. The list's distances and energies, per magnetic atom, are from rougher runs with fewer k-points, on the structure relaxed from parallel spins. With the two compared states relaxed and with the full k-points, this state lies 3.9 meV per magnetic atom below the state without moments. The atoms that count as magnetic here are 4/5 of the Ti.", "In its magnetic order, a distortion strains the crystal by up to 1.3% and shifts atoms by up to 0.05 Å, which is averaged out in the structure that is given. Before that averaging, half of Ti2 has 5 Se (3 at 2.59, 1 at 2.62 and 1 at 2.63 Å) and half has 5 Se (1 at 2.61 and 4 at 2.62 Å)."]}}